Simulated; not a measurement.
{"formula": "RbNaNbCl6", "space_group": "P-31c", "property": "Bader charges", "method": {"name": "r²SCAN+rVV10, with Bader's analysis of the density", "program": "our DFT code", "known_error": "In our tests on over 100 crystals, our DFT code's and VASP's mean charges of an element differed by 0.01 e in the median, and by about 0.3 e at most, in perchlorates, where our DFT code's match a calculation with all the electrons."}, "notes": ["A Bader charge is not an oxidation state: in a salt it's usually smaller, and in an alloy it also counts how the atoms share the space.", "Our own script averages the atoms' charges, and gives any maximum of the density on a bond between two like atoms of a non-metal or metalloid to those atoms.", "The remaining notes are on the crystal's structure and ground state.", "Without a U, the gap in r²SCAN+rVV10 of a compound with moments on an open d shell can be several times too narrow.", "r²SCAN+rVV10 can choose the wrong magnetic order, or give one to a crystal that really has none."], "caution": "The crystal's structure or ground state is in some doubt; see the notes after the results.", "structure": {"cell": {"a": 6.83, "c": 13.68}, "sites": [["Rb", "2b", 0, 0, 0], ["Na", "2c", "1/3", "2/3", 0.25], ["Nb", "2d", "2/3", "1/3", 0.25], ["Cl", "12i", 0.0366, 0.3876, 0.6462]], "relaxed_in": "r²SCAN+rVV10", "starting_structure": "a calculated one from the Alexandria database"}, "values": {"mean_charges_e": {"Rb": 0.89, "Na": 0.88, "Nb": 2.22, "Cl": -0.67}, "mean_basin_volumes_Å3": {"Rb": 28.9, "Na": 9.1, "Nb": 12.1, "Cl": 34.6}}, "ground_state": {"method": "r²SCAN+rVV10", "program": "our DFT code", "energy_above_hull_meV_per_atom": 57, "magnetic_order": "ferromagnetic", "kind_of_order_is_decided_in_this_method": false}, "notes_on_the_results": {"notes": ["The basins leave out 7% of the cell, where the density is under 0.001 electrons per bohr³.", "The remaining notes are on the crystal's structure and ground state.", "The magnetic order is undecided, since the lowest states are too close to rank with confidence.", "The gap depends on the order: in r²SCAN+rVV10 and on the same k-points, another state, with opposed spins and no net moment, has a gap that is 0.08 eV wider.", "A distortion to a lower symmetry strains the crystal by up to 0.6% and shifts atoms by up to 0.04 Å, which is averaged out in the structure that is given."]}, "run_times": {"this_property": ["Our DFT code, r²SCAN+rVV10 single point with Bader charges (18 atoms, 75 k-points, spin-polarised): 48 s on 16 vCPUs (Intel Xeon)."]}}